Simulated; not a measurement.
{"fragment": "Ru(acac)3", "formula": "RuC15H21O6", "covered_by": "CH3*, 4 in the cell, or 2.5 a nm²", "abbreviations": {"acac": "acetylacetonate, C5H7O2"}, "face": "RuAl(100)", "about": "Part of a network of reactions for the thermal atomic layer deposition of RuAl on itself. The slab was cut from the crystal at rev-vdW-DF2's lattice (a = 2.993 Å), and is 8.8 Å thick, with its lowest 57% of atoms held and Al outermost. In rev-vdW-DF2 it had the lowest surface energy of 8 endings of 5 low-index faces that aren't polar, each in its smallest cell, at chemical potentials midway between those of the film's equilibria with its two neighbouring solids. In rev-vdW-DF2's tests of this slab with Cl, CO and an adatom, a finer k-mesh than the energies' moved an energy of adsorption by up to 0.02 eV (0.9%), a wider cell (where the site was the same) by 0.02 eV (0.9%), and more held layers by 0.02 eV (1.2%), where the percentages are of those energies' mean size.", "method": "Plane-wave PAW DFT in our DFT code. rev-vdW-DF2 made the structures and vibrations, from starts that learned potentials proposed, and r²SCAN+rVV10, optB88-vdW and RPBE are single points on those structures. optB88-vdW is close kin to rev-vdW-DF2, so their agreement shows little. RPBE has no dispersion, so it binds large fragments too weakly, to the slab and to each other. A star marks what is adsorbed. Energies are electronic, with no zero-point energy unless they say so. PET-MAD ran with D3 dispersion. The slab is Al72Ru54, with its lowest 72 atoms held, in a cell of 1.61 nm² by 30 Å, with a dipole correction. Its k-mesh is 2×2 shifted for structures and 3×3 for energies, which are extrapolated from a Gaussian smearing of 0.2 eV. Each energy had a search for lower electronic states. rev-vdW-DF2's also tested for a magnet, and the other methods have spin only where it found one. In a bond or a structure the slab's atoms are marked (s) and the layer's (l), and z is from the slab's highest atom under the layer alone. Atoms count as bonded within 1.22 times the sum of their covalent radii plus 0.1 Å, and hollows of different stacking aren't told apart. Wavenumbers are with the slab held still, so by the reduced mass the stretch of a bond to one of its atoms is too low, by up to about half where that atom is much the lighter. The layer is held still too, so the stretch of a heavy atom's bond to one of its light atoms can be several times too low. The layer's copies are spectators, and whatever the equation names is added to them. Every structure has that same count, which stay whole on the slab but are arranged anew, and its energy is taken against the layer alone, as its own search arranged it, which needn't be the lowest way. What is added can squeeze the spectators into the rest of a small cell, which can cost more than on a wide face at this coverage. Only a metal atom that is added, bare or in a complex, may bond to spectators, and not if one of its ligands is their like. Any other bond to one counts as another species, and so as another step. Whether such a layer would form, or last at a process's temperature, isn't tested here.", "the_layer_alone_in_rev-vdW-DF2": {"copies_by_their_bonds": {"C to 1 Al": 4}}, "known_errors": ["Against 9 binding energies of H, O and small molecules on Ru, Rh and Ir, derived from measurements, the mean absolute error was 0.33 eV (29% of the mean size) in rev-vdW-DF2, 0.49 (43%) in r²SCAN+rVV10, 0.33 (29%) in optB88-vdW and 0.29 (25%) in RPBE. In rev-vdW-DF2, all of them were too strong. RPBE's error is mostly that of NH₃ and two alkanes, which it binds too weakly or not at all. In rev-vdW-DF2, 7 differences between them of over 0.2 eV (0.61 on average) were 25% off, and 100% had the right sign. So rev-vdW-DF2 missed our pass mark (0.2 eV and 25%, with differences under 50% off and 85% right in sign). Trends between faces are barely tested. No measured case had a halogen, a precursor or a large ligand, or was on Mo or a compound.", "In all 26 whole reactions that were checked against tabulated enthalpies (of metal halides, carbonyls and RuO₄), all four methods put the way from the gaseous precursor to the film too far uphill, by a mean 1.6 to 1.9 eV a molecule (47% to 57% of the mean size). Their spread doesn't show this error, and how it's shared among the steps is unknown.", "That check is of clean faces. Among spectators only two values were checked, water's binding among O on Ru and CO's barrier to burning among O on Rh (with 0.44 of a layer, against the measured 0.5), and the mean absolute error was 0.18 eV (20% of the mean size) in rev-vdW-DF2, 0.33 (37%) in r²SCAN+rVV10, 0.18 (21%) in optB88-vdW and 0.27 (30%) in RPBE. These are too few for a pass.", "A lower arrangement may exist. A fragment that is no step's reactant has seldom had such a start.", "Of 161 random states and tops on covered faces, a search twice as long from another seed found one lower by over 0.1 eV for 29 (18%), by 1.12 eV at most, and only a higher one for 25. It found one for 1 of the 2 that had none.", "In 14 random cases with no spin in the narrower cells, VASP's r²SCAN+rVV10 gave the saddles' heights over their two ends within 0.008 eV of this program's on average (1.0% of their mean size), and 0.04 eV at worst."], "search": "The learned potential PET-MAD relaxed 56 starts, and then 32 changes to the lowest. The starts brought the free molecule down onto the layer or into a hole in it, or took its poses from the clean face, so a lower form may lie behind a barrier. Another learned potential relaxed the lowest again. DFT relaxed 4 of the proposed structures.", "reaction": "Ru(acac)3(g) → Ru(acac)3*", "its_energy_eV": {"covered": {"rev-vdW-DF2": -3.67, "r²SCAN+rVV10": -3.62, "optB88-vdW": -4.11, "RPBE": -0.64, "range": "3.47 eV, 115% of their mean size (0.49 eV without RPBE)", "signs": "agree"}, "clean": {"r²SCAN+rVV10": -3.42, "optB88-vdW": -3.85, "RPBE": -0.87}}, "rise_from_the_clean_face_eV": {"r²SCAN+rVV10": -0.19, "optB88-vdW": -0.25, "RPBE": 0.22, "signs": "differ, but only by RPBE's"}, "in_rev-vdW-DF2": {"bonded": "C to 1 Al; O to 1 Al (×3)", "bonded_on_the_clean_face": "C to 1 Al; O to 1 Al (×3)", "bonds_to_the_slab_Å": {"C20–Al(s)": [2.15], "O21–Al(s)": [1.84], "O29–Al(s)": [1.85], "O43–Al(s)": [1.89]}, "own_bonds_Å": {"C2–C6": 1.51, "Ru1–O7": 2.0, "C6–O7": 1.28, "C6–C8": 1.41, "C8–C10": 1.4, "C10–C11": 1.51, "Ru1–O15": 1.98, "C10–O15": 1.29, "C16–C20": 1.53, "Ru1–O21": 2.1, "C20–O21": 1.46, "C20–C22": 1.46, "C22–C24": 1.38, "C24–C25": 1.5, "Ru1–O29": 2.22, "C24–O29": 1.39, "C30–C34": 1.5, "Ru1–O35": 2.01, "C34–O35": 1.27, "C34–C36": 1.43, "C36–C38": 1.37, "C38–C39": 1.5, "Ru1–O43": 2.35, "C38–O43": 1.34}, "bader_charge_e": -2.43, "bader_charges_e": {"Ru1": 1.3, "C2": 0.02, "C6": 0.72, "O7": -1.07, "C8": -0.06, "C10": 0.71, "C11": 0.03, "O15": -1.05, "C16": 0.03, "C20": -0.03, "O21": -1.24, "C22": -0.12, "C24": 0.36, "C25": 0.03, "O29": -1.29, "C30": 0.02, "C34": 0.77, "O35": -1.07, "C36": -0.05, "C38": 0.61, "C39": -0.01, "O43": -1.32}, "work_function_eV": {"the_layer_alone": 4.22, "with_it": 3.61}, "to_the_nearest_spectators_Å": ["H23–H(l) 2.29", "H31–H(l) 2.46", "O21–H(l) 2.58"], "structure_Å": "Ru1 0.00 0.00 2.73; C2 -1.73 2.75 5.51; H3 -0.89 3.46 5.60; H4 -2.46 3.20 4.82; H5 -2.19 2.62 6.50; C6 -1.24 1.44 4.94; O7 -0.69 1.55 3.78; C8 -1.40 0.25 5.66; H9 -1.85 0.33 6.65; C10 -1.05 -1.04 5.23; C11 -1.27 -2.23 6.13; H12 -0.32 -2.74 6.31; H13 -1.94 -2.94 5.63; H14 -1.71 -1.94 7.09; O15 -0.55 -1.34 4.09; C16 -3.71 -1.14 2.76; H17 -3.31 -0.83 3.74; H18 -4.35 -2.03 2.90; H19 -4.35 -0.32 2.39; C20 -2.60 -1.42 1.76; O21 -1.76 -0.24 1.61; C22 -1.85 -2.65 2.05; H23 -2.44 -3.47 2.48; C24 -0.49 -2.88 1.99; C25 0.15 -4.06 2.66; H26 0.57 -3.71 3.62; H27 0.99 -4.46 2.07; H28 -0.57 -4.86 2.86; O29 0.41 -1.88 1.63; C30 3.81 0.59 4.71; H31 4.68 0.56 4.03; H32 3.71 -0.40 5.18; H33 4.02 1.35 5.47; C34 2.56 0.93 3.94; O35 1.75 -0.03 3.72; C36 2.32 2.28 3.57; H37 2.85 3.04 4.15; C38 1.40 2.75 2.66; C39 0.97 4.18 2.70; H40 -0.10 4.20 2.98; H41 1.54 4.76 3.44; H42 1.05 4.68 1.72; O43 0.81 1.97 1.74; Al(s) -3.44 -1.77 -0.19; Al(s) -1.45 0.26 -0.14; Al(s) 0.74 -1.77 -0.18; Al(s) 0.68 2.36 -0.10; H(l) -4.04 -5.11 2.42; H(l) 5.62 -1.03 2.42; H(l) -2.91 1.90 2.47"}, "run_times": ["a search for a fragment's layers with the learned potential PET-MAD (214 atoms): 13,337 s on 16 vCPUs (Intel Xeon).", "anneals by molecular dynamics, and relaxations with a learned potential, and not DFT (142 atoms): 139 s on one shared H100.", "relaxations with a learned potential, and not DFT, 2 runs (142 to 185 atoms): 1 to 4 s each on one shared H100.", "rev-vdW-DF2 relaxation of a slab in our DFT code, 8 runs (142 to 185 atoms): 160 to 2,235 s each on 16 vCPUs (AMD EPYC, Intel Xeon).", "rev-vdW-DF2 single point on a slab in our DFT code, with a search for lower electronic states, 5 runs (142 to 185 atoms): 152 to 903 s each on 16 vCPUs (AMD EPYC, Intel Xeon).", "a search for a fragment's poses with the learned potential PET-MAD (169 atoms): 2,971 s on 16 vCPUs (AMD EPYC).", "a search for a fragment's poses among spectators with the learned potential PET-MAD (185 atoms): 1,142 s on 16 vCPUs (AMD EPYC).", "r²SCAN+rVV10 single point on a slab in our DFT code, with a search for lower electronic states, 2 runs (142 to 185 atoms): 424 to 611 s each on 16 vCPUs (AMD EPYC, Intel Xeon).", "optB88-vdW single point on a slab in our DFT code, with a search for lower electronic states, 2 runs (142 to 185 atoms): 136 to 269 s each on 16 vCPUs (AMD EPYC, Intel Xeon).", "RPBE single point on a slab in our DFT code, with a search for lower electronic states, 2 runs (142 to 185 atoms): 81 to 94 s each on 16 vCPUs (AMD EPYC).", "rev-vdW-DF2 force constants of an adsorbate by finite differences in our DFT code, 8 runs (185 atoms): 883 to 3,549 s each on 16 vCPUs (AMD EPYC, Intel Xeon)."]}